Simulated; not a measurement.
{"material": "GaN with Zn on 8.33% of the cation sites and Ti on 8.33% of the cation sites, as a (0001) film at +2% biaxial strain", "series": ["GaN with 4 X on cation sites and 4 Ti on cation sites, in a cell of 48 formula units, as a film at +2% strain: the element X changes", "GaN with 4 Zn on cation sites and 4 Ti on cation sites, in a cell of 48 formula units, as a film: the strain changes", "GaN with 4 Zn on cation sites and 4 X on cation sites, in a cell of 48 formula units, as a film at +2% strain: the element X changes", "GaN with n Zn on cation sites and n Ti on cation sites, in a cell of 48 formula units, as a film at +2% strain: the number n changes"], "method": "Plane-wave PAW DFT in our DFT code, with static nuclei, in a neutral periodic cell of 48 formula units, Ga40Zn4Ti4N48. Structures were searched with the learned potential PET-MAD, which also proposed the steps, and relaxed on r²SCAN+rVV10's forces at the k-point (¼, ¼, ¼). Values in r²SCAN, PBEsol and LDA are each relaxed again in that functional, on its own lattice, and HSE06's are single points on the r²SCAN+rVV10 structures. Energies, gaps and charges are taken on four k-points that include Γ, after a search for lower electronic states, which also tries spin in the main method, and in the others if the gap is narrow. A gap is between the last filled and the first empty level there, a defect's included. The smooth cutoff is centred at 570 eV, or 510 eV in HSE06. The film is a bulk cell with no surfaces, whose plane is held at this strain from the same composition's stress-free wurtzite phase (positive is tensile). Its height is free. The cations are in one fixed quasi-random arrangement. Coordinations are Hoppe's effective ones, with their weighted bond lengths. The layered structure is the wurtzite's own cell, relaxed with each column's mean buckling held at zero, so it needn't be a minimum. Two cells' levels are lined up by the mean electrostatic potential at their N atoms. There is no vibrational, surface or interface energy.", "known_errors": ["The checks against measurements give mean differences, for r²SCAN+rVV10 unless another method is named. Our marks were set beforehand. A value's is in brackets, and changes between compositions or stresses have to be within 50% of their size, with 80% going the right way.", "The lattice constant a, against AlScN and GaScN films: 0.8% off on 13 values (mark 1%); the changes are 31% off; 9 of 9 go the right way. This met our marks.", "The ratio c/a, against AlScN, AlBN, GaScN and ZnMgO films: 0.9% off on 20 values (mark 1.5%); the changes are 33% off; 12 of 12 go the right way. This met our marks.", "The HSE06 gap, against AlScN, AlBN, AlYN and ZnMgO films: 12% off on 13 values (mark 10%); the changes are 39% off; 7 of 8 go the right way. This missed our marks.", "The dopant's share past which rock salt is lower than wurtzite, against where it first appears in films: 33% off on 4 values (mark 25%). This missed our marks. It's 49% against 35 to 40% in AlScN, 37% against 58% in ZnMgO, and 19% against 30% in AlCrN.", "Other dopants weren't checked, nor the effects of vacancies or strain.", "VASP's r²SCAN+rVV10 differs by 1% on 7 energies (of 339 meV per formula unit on average).", "In undoped crystals, on 33 energies (of 350 meV per formula unit on average), the differences from the RPA are 3% for r²SCAN+rVV10, 5% for r²SCAN, 9% for PBEsol, 6% for LDA and 4% for HSE06.", "A doped cell's stress-free phases are searched twice, the second time harder. So a lower form may remain.", "Another quasi-random arrangement of the dopants changed 36 energies between phases by 5% on average, and 27 meV per formula unit at most."], "energy_over_the_wurtzite_phase_meV_per_formula_unit": {"layered hexagonal (held flat)": {"r²SCAN+rVV10": 371.0, "r²SCAN": 374.1, "PBEsol": 350.3, "LDA": 364.7, "HSE06": 380.9, "methods_agree_on_the_sign": "yes"}}, "lowest_of_these": {"r²SCAN+rVV10": "wurtzite", "r²SCAN": "wurtzite", "PBEsol": "wurtzite", "LDA": "wurtzite", "HSE06": "wurtzite"}, "changes": {"from": "GaN with Zn on 8.33% of the cation sites and Ti on 8.33% of the cation sites, as a (0001) film at 0% biaxial strain", "the layered hexagonal (held flat) phase's energy over the wurtzite phase's, in meV per formula unit": {"r²SCAN+rVV10": -95.4, "r²SCAN": -88.9, "PBEsol": -90.7, "LDA": -97.4, "HSE06": -90.8, "methods_agree_on_the_sign": "yes"}, "the wurtzite phase's gap, in eV": {"r²SCAN+rVV10": 0.06, "r²SCAN": 0.05, "PBEsol": 0.01, "LDA": 0.07, "HSE06": 0.06, "methods_agree_on_the_sign": "too close to tell"}, "the wurtzite phase's last filled and first empty levels, in eV": {"HSE06": [-0.04, 0.03]}}, "phases": {"wurtzite": {"search": "PET-MAD relaxed 17 starts, of which 17 kept this phase, and r²SCAN+rVV10 refined 1.", "r²SCAN+rVV10": {"a_A": 3.26, "c_A": 5.112, "c_over_a": 1.568, "mean_u": 0.3837, "least_and_most_buckling_of_a_column_A": [0.55, 0.63], "volume_per_cation_site_A3": 23.52, "by_element": {"Ga": {"coordination": 4.0, "bond_A": 1.962, "bader_charge_e": 1.66}, "Zn": {"coordination": 4.0, "bond_A": 2.047, "bader_charge_e": 1.12}, "Ti": {"coordination": 3.9, "bond_A": 1.942, "bader_charge_e": 2.05}, "N": {"coordination": 3.9, "bond_A": 1.967, "bader_charge_e": -1.65}}, "mean_stress_in_the_plane_GPa": 7.7}, "r²SCAN": {"a_A": 3.267, "c_A": 5.125}, "PBEsol": {"a_A": 3.263, "c_A": 5.12}, "LDA": {"a_A": 3.233, "c_A": 5.074}, "gap_eV": {"r²SCAN+rVV10": 1.94, "r²SCAN": 1.95, "PBEsol": 1.62, "LDA": 1.63, "HSE06": 2.85}}, "layered hexagonal (held flat)": {"r²SCAN+rVV10": {"a_A": 3.26, "c_A": 4.798, "c_over_a": 1.472, "mean_u": 0.5, "least_and_most_buckling_of_a_column_A": [0.0, 0.0], "volume_per_cation_site_A3": 22.07, "by_element": {"Ga": {"coordination": 3.3, "bond_A": 1.898, "bader_charge_e": 1.7}, "Zn": {"coordination": 3.1, "bond_A": 1.94, "bader_charge_e": 1.13}, "Ti": {"coordination": 3.9, "bond_A": 1.932, "bader_charge_e": 2.06}, "N": {"coordination": 3.3, "bond_A": 1.905, "bader_charge_e": -1.68}}, "mean_stress_in_the_plane_GPa": -8.2}, "r²SCAN": {"a_A": 3.267, "c_A": 4.831}, "PBEsol": {"a_A": 3.263, "c_A": 4.813}, "LDA": {"a_A": 3.233, "c_A": 4.764}, "gap_eV": {"r²SCAN+rVV10": 1.89, "r²SCAN": 1.88, "PBEsol": 1.57, "LDA": 1.61, "HSE06": 2.81}, "last_filled_and_first_empty_levels'_shifts_from_the_wurtzite_phase_eV": {"HSE06": [0.36, 0.31]}}}, "r²SCAN+rVV10_structure_of_the_wurtzite_phase": {"cell_A": [[9.779, 0.0, 0.0], [0.0, 11.291, 0.0], [0.0, 0.0, 10.224]], "fractional_positions": {"Ga": "0.9989 0.9987 0.9988; 0.1675 0.2483 0.9986; 0.0023 0.1646 0.2511; 0.1656 0.4119 0.2515; 0.0011 0.9988 0.5022; 0.1680 0.2456 0.5030; 0.9995 0.1663 0.7506; 0.1659 0.4145 0.7489; 0.0017 0.5003 0.9965; 0.1666 0.7513 0.9961; 0.0002 0.6679 0.2530; 0.1663 0.9208 0.2527; 0.9997 0.5011 0.5036; 0.1622 0.7555 0.5038; 0.0007 0.6680 0.7497; 0.1674 0.9177 0.7507; 0.3345 0.9989 0.9980; 0.5010 0.2503 0.9981; 0.3334 0.1661 0.2517; 0.4985 0.4108 0.2514; 0.4991 0.2451 0.5043; 0.3351 0.1635 0.7506; 0.3337 0.4994 0.9973; 0.4984 0.7517 0.9930; 0.5015 0.9246 0.2531; 0.5019 0.7565 0.5025; 0.4990 0.9172 0.7509; 0.8317 0.2484 0.9966; 0.6645 0.1637 0.2513; 0.6665 0.9991 0.5023; 0.8334 0.2456 0.5021; 0.6650 0.1662 0.7517; 0.8326 0.4168 0.7504; 0.6637 0.4993 0.9932; 0.8348 0.7522 0.9963; 0.8324 0.9220 0.2522; 0.6677 0.4993 0.5034; 0.8360 0.7528 0.5024; 0.6672 0.6676 0.7487; 0.8337 0.9176 0.7517", "Zn": "0.3328 0.0006 0.5027; 0.5010 0.4141 0.7491; 0.3335 0.6692 0.7501; 0.6667 0.0001 0.9982", "Ti": "0.3318 0.6678 0.2432; 0.3326 0.4993 0.4991; 0.8346 0.4149 0.2467; 0.6681 0.6682 0.2468", "N": "0.9994 0.0007 0.1908; 0.1658 0.2496 0.1905; 0.0001 0.1663 0.4413; 0.1648 0.4167 0.4426; 0.9997 0.0017 0.6923; 0.1660 0.2487 0.6930; 0.9994 0.1670 0.9425; 0.1670 0.4163 0.9418; 0.9999 0.4993 0.1927; 0.1658 0.7496 0.1932; 0.9989 0.6650 0.4416; 0.1598 0.9145 0.4389; 0.9997 0.4995 0.6927; 0.1604 0.7533 0.6909; 0.0005 0.6654 0.9431; 0.1656 0.9166 0.9439; 0.3329 0.0002 0.1910; 0.5006 0.2489 0.1915; 0.3328 0.1738 0.4387; 0.5022 0.4171 0.4424; 0.3323 0.9987 0.6989; 0.4997 0.2432 0.6909; 0.3334 0.1671 0.9433; 0.4980 0.4181 0.9492; 0.3317 0.4996 0.1982; 0.5011 0.7497 0.1944; 0.3328 0.6682 0.4336; 0.5059 0.9151 0.4397; 0.3253 0.4969 0.6780; 0.5068 0.7517 0.6889; 0.3321 0.6651 0.9529; 0.4947 0.9131 0.9411; 0.6678 0.0009 0.1966; 0.8340 0.2516 0.1933; 0.6676 0.1669 0.4418; 0.8347 0.4155 0.4347; 0.6683 0.0000 0.6926; 0.8338 0.2513 0.6915; 0.6668 0.1737 0.9404; 0.8339 0.4180 0.9444; 0.6673 0.5001 0.1942; 0.8332 0.7501 0.1930; 0.6689 0.6657 0.4334; 0.8343 0.9166 0.4426; 0.6738 0.5035 0.6896; 0.8341 0.7501 0.6915; 0.6671 0.6666 0.9441; 0.8398 0.9132 0.9402"}}, "run_times": ["one phase's search with PET-MAD, and its r²SCAN+rVV10 relaxations in our DFT code (96 atoms): 126 s on 4 vCPUs (AMD EPYC).", "one phase's search with PET-MAD, and its r²SCAN+rVV10 relaxations in our DFT code (96 atoms): 123 s on 8 vCPUs (AMD EPYC).", "one phase's r²SCAN+rVV10 relaxations in our DFT code as a clamped film, with starts and steps from PET-MAD (96 atoms): 175 s on 8 vCPUs (Intel Xeon).", "one route's r²SCAN+rVV10 relaxations and elastic bands in our DFT code, with starts and steps from PET-MAD (96 atoms): 678 s on 8 vCPUs (AMD EPYC 9755).", "r²SCAN+rVV10 single points in our DFT code, with a search for lower electronic states and Bader charges (96 atoms): 778 s on 8 vCPUs (AMD EPYC 9755).", "the phases, bands and saddle relaxed again in r²SCAN, in our DFT code, with steps from PET-MAD (96 atoms): 830 s on 8 vCPUs (AMD EPYC 9755).", "r²SCAN single points in our DFT code, with a search for lower electronic states (96 atoms): 359 s on 8 vCPUs (AMD EPYC 9755).", "the phases, bands and saddle relaxed again in PBEsol, in our DFT code, with steps from PET-MAD (96 atoms): 511 s on 8 vCPUs (AMD EPYC 9755).", "PBEsol single points in our DFT code, with a search for lower electronic states (96 atoms): 68 s on 8 vCPUs (AMD EPYC 9755).", "the phases, bands and saddle relaxed again in LDA, in our DFT code, with steps from PET-MAD (96 atoms): 520 s on 8 vCPUs (AMD EPYC 9755).", "LDA single points in our DFT code, with a search for lower electronic states (96 atoms): 67 s on 8 vCPUs (AMD EPYC 9755).", "HSE06 single points in our DFT code, with a search for lower electronic states (96 atoms): 32 s on one H100."]}